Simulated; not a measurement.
{"formula": "MgIrCl6", "space_group": "C2", "property": "one free layer's structure and bands, and the energy to peel it off the crystal", "method": {"name": "r²SCAN+rVV10, with HSE06 for the gap that is marked so", "program": "The DFT code, and the DFT code for the layer's spin–orbit coupling, in r²SCAN's locally collinear form", "known_error": "Layers with moments or a Hubbard U are all but untested against measurement, and in our tests of r²SCAN+rVV10 on others its exfoliation energies lay within the wide scatter of measurements for three crystals and 35% under the one measurement for a fourth, the gaps of 11 monolayers were on average a fifth narrower than tunnelling spectra give on a substrate (which itself narrows them), and the ionisation energies of three dichalcogenides were within 0.15 eV of the usual values on a substrate, so that with the narrow gaps their affinities came out 0.4 to 0.6 eV too large, while wide-gap BN's ionisation energy was 1.5 eV too small. Those tests were all without HSE06."}, "notes": ["Here k is in the reciprocal vectors of the layer's cell.", "The layer's other figures leave out spin–orbit coupling.", "The free layer keeps the order of spins that it has within the crystal, and no other was tried.", "Without a Hubbard U, r²SCAN can turn an insulating oxide or halide with moments into a metal, so the real layer may have a much wider gap.", "The shortest contact between the crystal's layers is Cl–Cl.", "The layer was relaxed with about 14 Å of vacuum between its images, keeping its symmetry, and wasn't tested for distortions or unstable vibrations. Its cell is converged to about 0.3% by its stress, with any steps made between relaxations in fixed cells.", "The space group and the ground state are the bulk crystal's, as are the sizes of the errors in the later notes, though their warnings about the method hold for the layer too.", "The remaining notes are on the crystal's structure and ground state.", "Without a U, r²SCAN+rVV10 can turn an insulating oxide or halide with moments into a metal.", "The magnetic orders were compared without spin–orbit coupling, which is strong on Ir, and can change which is lowest.", "r²SCAN+rVV10 can give a metal moments that are too large, or that the real one lacks, and can choose the wrong order."], "caution": "Some of these results are doubtful; see the notes after them.", "structure": {"free_layer": {"layer_group_in_its_standard_setting": "c211", "cell": {"a": 6.178, "b": 6.092, "gamma": 120.47}, "columns": ["element", "x", "y", "height_Å", "moment_within_its_sphere_μB"], "atoms": [["Mg", 0.9958, 0.9917, 0.0, 0.0], ["Ir", 0.3361, 0.6722, 0.0, 0.52], ["Cl", 0.6479, 0.6773, -1.376, 0.01], ["Cl", 0.3261, 0.9715, -1.359, 0.09], ["Cl", 0.029, 0.351, -1.339, 0.04], ["Cl", 0.3219, 0.351, 1.339, 0.04], ["Cl", 0.6454, 0.9715, 1.359, 0.09], ["Cl", 0.0293, 0.6773, 1.376, 0.01]], "relaxed_in": "r²SCAN+rVV10"}, "bulk_crystal": {"cell": {"a": 6.1, "b": 10.584, "c": 6.014, "beta": 109.66}, "sites": [["Mg", "2a", 0, 0, 0], ["Ir", "2a", 0, 0.3318, 0], ["Cl", "4c", 0.2288, 0.1751, 0.2405], ["Cl", "4c", 0.2341, 0.3345, 0.7653], ["Cl", "4c", 0.2383, 0.4862, 0.2385]], "relaxed_in": "r²SCAN+rVV10", "starting_structure": "a guess, made by putting other elements into another crystal's structure, and relaxing or resizing it with learned potentials"}}, "values": {"exfoliation_energy_meV_per_Å2": 13.4, "exfoliation_energy_meV_per_atom": 54, "layer_band_gap_eV": 0.2, "layer_gap_is_direct": null, "layer_least_direct_gap_within_one_spin_eV": 0.21, "layer_least_direct_gap_at": "k = (0, 0.5)", "layer_band_gap_hse06_eV": 1.3, "layer_band_gap_with_spin_orbit_eV": 0.48, "layer_ionisation_energy_eV": 7.16, "layer_electron_affinity_eV": 6.96, "layer_magnetic_order": "ferromagnetic", "layer_net_moment_μB_per_formula_unit": 1.0, "layer_thickness_between_outermost_nuclei_Å": 2.75, "layer_strain_when_freed_percent": {"least": -0.8, "greatest": 1.3}, "layer_spacing_in_the_crystal_Å": 5.66, "shortest_contact_between_layers_Å": 3.49}, "ground_state": {"method": "r²SCAN+rVV10", "program": "dft", "energy_above_hull_meV_per_atom": 0, "magnetic_order": "ferromagnetic", "kind_of_order_is_decided_in_this_method": false}, "notes_on_the_results": {"notes": ["The layer's gap comes out indirect, with its valence top at k = (0, 0.5) and its conduction bottom at Γ, but by under 0.1 eV, too little for the method to settle.", "In HSE06, by the DFT code, at the same positions and without spin–orbit coupling, the layer's gap is 1.30 eV. The crystal's gap in HSE06 is 0.67 eV.", "In the DFT code's r²SCAN+rVV10, the layer's gap is 0.48 eV with spin–orbit coupling and 0.22 eV without. The gaps alone don't show whether it has inverted the bands. The run with the coupling was started with the spins along the layer's normal.", "With the coupling, single spins ended up to 18° from their starting order and axis, so its changes include that. The spins' common axis was held where it started, and another may be lower in energy.", "With spin–orbit coupling, Ir's spin density can point many ways within each atom, and r²SCAN has no unique form for that. The run with it takes the locally collinear form, which follows the spin's direction at each point. The gap and Ir's spin can depend strongly on that choice, and on the code. The projected form, which is the DFT code's default and takes only the spin along one axis, tends to give narrower gaps, and the multicollinear form wider ones. None is known to be the most accurate.", "With the coupling, the net spin within an Ir atom's sphere falls from 0.52 to 0.06 μB, while the integral of the spin density's size is 98% of that without it.", "The crystal's gap with spin–orbit coupling isn't given, since this calculation's run of it took the projected form.", "The remaining notes are on the crystal's structure and ground state.", "The magnetic order is undecided, since the lowest states are too close to rank with confidence."]}, "run_times": {"this_property": ["r²SCAN+rVV10 single point, 8 runs (8 atoms, spin-polarised): from 19 s (81 k-points, cell with vacuum) to 62 s (972 k-points) on 16 vCPUs (AMD EPYC), summing to 4.8 min.", "r²SCAN+rVV10 single point (8 atoms, 25 k-points, spin-polarised, cell with vacuum): 17 s on 4 vCPUs (AMD EPYC).", "r²SCAN+rVV10 relaxation in a fixed cell, 4 runs (8 atoms, 81 k-points, spin-polarised, cell with vacuum): from 18 s to 43 s (both of those: 5 steps) on 16 vCPUs, summing to 1.9 min.", "r²SCAN+rVV10 single point with band energies, 4 runs (8 atoms, 25 k-points, spin-polarised, cell with vacuum): from 18 s to 38 s (both of those: bands at 68 k-points) on 16 vCPUs, summing to 1.7 min.", "HSE06 single point with band energies, 4 runs (8 atoms, spin-polarised): from 44 s (12 k-points, bands at 7 k-points, cell with vacuum) to 3.0 min (100 k-points, bands at 5 k-points) on 16 vCPUs, summing to 5.6 min.", "PBEsol+U single point, 6 runs (8 atoms, 20 k-points, spin-polarised): 7 to 15 s each on 4 vCPUs (Intel Xeon), summing to 72 s.", "PBEsol+U search for the lowest filling of the orbitals (8 atoms, 20 k-points, spin-polarised, light settings): 2.6 min on 4 vCPUs (Intel Xeon).", "r²SCAN+rVV10 single point with band energies (8 atoms, 24 k-points, bands at 17 k-points, spin-polarised, cell with vacuum): 46 s on 16 vCPUs (Intel Xeon).", "r²SCAN+rVV10+SOC single point with band energies (8 atoms, 24 k-points, bands at 17 k-points, with a search for the band edges over many further k-points, cell with vacuum): 70 s on 16 vCPUs (Intel Xeon).", "Together these used 4.5 vCPU-hours."]}}